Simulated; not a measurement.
{"formula": "TlBiMgBr6", "space_group": "P-31c", "property": "relaxed structure and formation energy", "method": {"name": "r²SCAN+rVV10", "program": "dft"}, "notes": ["A learned potential took the relaxation's first steps, and DFT finished it. No distortion of lower symmetry was looked for, except any that an order of spins or orbitals brings, so the crystal may be unstable against one.", "The values with spin–orbit coupling rest on a further run, with no atom moved. All the others leave it out. In our tests on four compounds of Pb, formation energies lay 0.12 eV per atom below measured enthalpies on average without the coupling, and 0.03 below with it.", "The hull is built from a list of measured and predicted phases of these elements, in the same method. Most of those were relaxed by a learned potential and then loosely by DFT, which in a few left the potential's cell as it was.", "Without spin–orbit coupling, which lowers free atoms of Tl, Pb, Bi and Po, the cohesive energy is too high.", "Our list of phases has no other structure of this formula, so none was compared.", "Without spin–orbit coupling, the gap in r²SCAN+rVV10 of a compound of Pb, Bi or Po can be far wider than the real one, as it is in PbTe and Bi₂Te₃.", "With spin–orbit coupling a gap in r²SCAN+rVV10 is usually too narrow, so it needn't be nearer the real one than the gap without."], "values": {"formation_energy_eV_per_atom": -1.128, "energy_above_hull_meV_per_atom": 34, "cohesive_energy_eV_per_atom": 2.86, "band_gap_eV": 3.28, "gap_is_direct": true, "least_direct_gap_eV": 3.28, "density_g_per_cm3": 4.93, "volume_Å3_per_atom": 34.34, "magnetic_order": "none", "formation_energy_with_spin_orbit_eV_per_atom": -1.065, "band_gap_with_spin_orbit_eV": 2.28, "least_direct_gap_with_spin_orbit_eV": 2.28, "dimensions_of_bonding": 3, "is_polar": false, "nearest_neighbours_Å": {"Mg–Br": 2.68, "Bi–Br": 2.87, "Tl–Br": 3.26}, "neighbours": {"Tl": "6 Br at 3.26 Å [TlBr₆ octahedron]", "Bi": "6 Br at 2.87 Å [BiBr₆ octahedron, angles 80 to 97°]", "Mg": "6 Br at 2.68 Å [MgBr₆ octahedron, angles 87 to 97°]", "Br": "1 Mg at 2.68 Å, 1 Bi at 2.87 Å and 1 Tl at 3.26 Å"}, "lowest_mixture_of_other_formulas": [{"formula": "Tl2BiBr5", "space_group": "Pnma", "share_of_atoms": 0.444, "formation_energy_eV_per_atom": -0.925, "structure_is_by_analogy": true}, {"formula": "MgBr2", "space_group": "P-3m1", "share_of_atoms": 0.333, "formation_energy_eV_per_atom": -1.71, "structure_is_from": "the Materials Project"}, {"formula": "BiBr3", "space_group": "C2/m", "share_of_atoms": 0.222, "formation_energy_eV_per_atom": -0.814, "structure_is_from": "the Materials Project"}], "energy_above_that_mixture_meV_per_atom": 34}, "structure": {"cell": {"a": 7.17, "c": 13.883}, "sites": [["Tl", "2b", 0, 0, 0], ["Bi", "2c", "1/3", "2/3", 0.25], ["Mg", "2d", "2/3", "1/3", 0.25], ["Br", "12i", 0.0198, 0.3813, 0.6349]], "relaxed_in": "r²SCAN+rVV10", "before_relaxation": {"source": "a calculated one from the Alexandria database", "space_group": "P-31c", "cell": {"a": 7.258, "c": 14.595}, "sites": [["Tl", "2b", 0, 0, 0], ["Bi", "2c", "1/3", "2/3", 0.25], ["Mg", "2d", "2/3", "1/3", 0.25], ["Br", "12i", 0.019, 0.3786, 0.6402]]}}, "notes_on_the_results": {"notes": ["Through its 6 Br, Tl shares corners with 6 Bi and 6 Mg. Through its 6 Br, Bi shares edges with 3 Mg, and corners with 6 Tl. Through its 6 Br, Mg shares edges with 3 Bi, and corners with 6 Tl.", "The formation energy is relative to hcp Tl, rhombohedral Bi, hcp Mg and solid Br₂.", "No moments survive from a start with parallel spins.", "The band gap is direct, at Γ."], "on_the_method": {"known_error": "On compounds with a large volume per atom in our tests, it missed measured formation enthalpies by 0.06 eV per atom and volumes by 1.7% on average. Its competing phases and elements may have used any of our builds. Put on one zero, their energies agreed within 0.13 meV per atom in nine of ten, but about one magnetic run in fifty ended in another state."}}, "run_times": {"relaxation_and_ground_state": ["The learned potential PET-MAD, first guess at the structure, which DFT may not use (18 atoms): 15 s on 4 vCPUs (AMD EPYC).", "r²SCAN+rVV10 single point (18 atoms, 32 k-points, spin-polarised): 7 s on 16 vCPUs (AMD EPYC).", "r²SCAN+rVV10 single point (18 atoms, 12 k-points): 18 s on 4 vCPUs (Intel Xeon).", "r²SCAN+rVV10 relaxation, 2 runs (18 atoms): 14 s (75 k-points, 2 steps) and 19 s (32 k-points, 7 steps) on 16 vCPUs (Intel Xeon).", "r²SCAN+rVV10 single point with band energies, 4 runs (18 atoms, 32 k-points): from 5 s (bands at 21 k-points) to 14 s (bands at 9 k-points) on 16 vCPUs, summing to 38 s.", "r²SCAN+rVV10+SOC single point with band energies, 2 runs (18 atoms, 12 k-points): 10 s (bands at 9 k-points) and 53 s (with a search for the band edges over many further k-points) on 16 vCPUs.", "Together these used 40 vCPU-minutes."]}}